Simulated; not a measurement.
{"property": "core-level binding energies and their shifts (XPS)", "surface": "bare Mo(110)", "species": "What this step leaves on the surface.", "step": "Dissociative adsorption, on bare Mo(110): WF₆ dissociates at its bond to F", "equation": "WF₆ → WF₅* + F*", "notation": "A star marks what is bound to the surface.", "molecules": ["WF₆, tungsten hexafluoride"], "structure_from": "r²SCAN+rVV10 in our DFT code relaxed it, after a search with a learned potential. In that functional the step's energy is -3.77 eV, where a negative one is downhill. That doesn't show that the step occurs, and the product may have lower forms.", "series": ["Core levels after a step on several surfaces: WF₆ dissociates at its bond to F, changing the surface", "Core levels after a step on bare Mo(110): MF₆ dissociates at its bond to F, changing the central atom M", "Core levels after a step on bare Mo(110): WL₆ dissociates at its bond to L, changing the ligand L", "Core levels after a step on bare Mo(110): WF₆ loses one F after another, the first as it arrives from the gas, changing the number of ligands already lost"], "slab": "The slab was cut from the bulk crystal, with 4 atomic layers. The lowest 2 are held at the bulk's places. Here its cell has 64 Mo, W and 6 F in all, on 1.12 nm², which makes 0.89 of the added species per nm².", "definition": "A binding energy is the energy that takes one electron out of that atom's core shell, with the other electrons relaxed and the nuclei held, as in the main line of an X-ray photoelectron spectrum (XPS). It counts from the Fermi level. For a shift from a gas, the clean face's work function is added. A shift is this line less the other, so that a positive one is a higher binding energy. Its initial-state part is the change in the depth of the shell's Kohn–Sham level without a hole, and its final-state part is the rest, which is negative where the hole is better screened. Satellites, multiplets and vibrations are left out.", "method": "Plane-wave PAW DFT in VASP 6.6.1, in r²SCAN, RPBE and PBEsol, all on that one structure, with a cutoff of 450 eV, real-space projectors, Gaussian smearing of 0.15 eV, a Γ-centred 3×3 mesh, and the Coulomb kernel cut off across the vacuum. The PAW files are Mo_sv, W_sv_GW and F. Each energy is the difference of two self-consistent total energies, with and without the hole (ΔSCF). The hole is spherical and has no spin, and the rest of the core is frozen. The runs have no spin. The electron goes to the Fermi level. Our own classical correction, for a charge and its mirror image with the calculated dipole, takes out the repulsion of the hole's periodic images. Charges are Bader's, from critic2, and count the hole's own. They're only a rough guide to a shift, since a hole makes its atom's basin swell, and the border between two atoms of one element moves easily. So a species' gain of Bader electrons overstates what the hole draws from the slab, most of all where its atom is bonded to the surface. A bond here is a distance within about 0.4 Å of the sum of two covalent radii.", "scale": "The calculation gives only differences, so each functional is made to match one measured line of each element, which no shift depends on: W 4f7/2 at 31.4 eV from the Fermi level in tungsten (as given by the X-Ray Data Booklet); F 1s at 694.31 eV in HF gas (as given by Beach, 1985); Mo 3d5/2 at 227.9 eV from the Fermi level in molybdenum (as given by the X-Ray Data Booklet).", "known_errors": "Our lab check was on faces of metals, clean and with atoms or small molecules. r²SCAN missed 19 measured shifts of the substrate's own top atoms by 0.07 eV on average, or 20% of their mean size (RPBE by 0.06 eV and PBEsol by 0.06 eV), and by 0.1 at most, and had the right sign in 15 of the 15 of 0.2 eV or more. It missed 34 binding energies by 0.20 eV on average, or 0.05% (RPBE by 0.26 eV and PBEsol by 0.27 eV), and by 0.7 at most. In a change of those from one species or surface to another it missed by 0.29 eV, or 23% of the changes' mean size. That met our own marks. It had no case like this one, with such a species on this sort of substrate, so these values' errors may be larger. A transition metal's own line in a compound is less sure: r²SCAN missed 6 measured shifts of Ti, Cr, Fe and Co between gases by 0.45 eV on average, or 18% (HSE06 by 0.30 eV). The scale of W is set in a metallic crystal, and carries over to other materials less well. On such scales r²SCAN's binding energies of gases were off from measurements by -0.1 to +0.1 eV for Sn, -1.2 to -0.3 eV for Ti, -1.1 to -0.3 eV for Cr, +0.3 to +0.4 eV for Fe and +0.2 to +0.9 eV for Co (at most 0.3%), and no other element was tested. A distance between such a line and another element's has that error too, and shifts between like compounds should be surer. On the molecules by which we chose the PAW files, r²SCAN's shifts differed on average from those of all-electron PySCF, whose whole core relaxes, by 0.07 eV for W (1%; 4 molecules; 0.03 eV in the final-state part alone), 0.03 eV for F (3%; 8 molecules; 0.01 eV in the final-state part alone) and 0.17 eV for Mo (3%; 4 molecules; 0.04 eV in the final-state part alone). In tests on Al, Cu or Ru, a line moved by 0.02 eV on average and 0.07 at most with the holes twice as far apart, at the same coverage (6 holes, in PBEsol); by 0.01 eV on average and 0.02 at most with a finer k-mesh (6 holes, in PBEsol); by 0.04 eV on average and 0.14 at most with a cutoff of 600 eV and exact projectors (6 holes, in r²SCAN). At the top of a tall species the holes' distance moved one by 0.11 eV. No thicker slab of a metal was tested. No shift of a surface species from a free molecule was checked against measurements, and such a one also has the error of the face's vacuum level. The lines are for this coverage, and include the field of the species in the other cells. In three PBEsol tests outside metals, a quarter of the coverage moved a line by 0.14 to 0.37 eV, or 14 to 27% of the species' change to the vacuum level. A line also depends on its structure: bonds 0.02 Å shorter moved one molecule's Hf 4f by 0.22 eV.", "doubts_on_the_structure": ["Each line's atom is described by its bonds in the structure that was used."], "substrate": {"about": "Its own lines are of a hole in a supercell of 64 atoms of the bulk crystal, at the slab's calculated lattice. The scales' crystals have lattices of their own, so even a pure metal's line can differ a little from the one that sets its scale.", "binding_energy_eV": {"Mo 3d5/2": {"r²SCAN": 227.9, "RPBE": 227.9, "PBEsol": 227.9}}, "clean_face's_work_function_eV": {"r²SCAN": 4.63, "RPBE": 4.45, "PBEsol": 4.74}, "work_function_with_the_species_in_r²SCAN_eV": 5.55}, "lines": [{"line": "W 4f7/2", "atom": "W1", "which_is": "W in F5W, bonded to 5 F, and to 2 Mo of the surface", "atoms_like_it_with_itself": 1, "bond_lengths_ang": {"F": [1.91, 1.97, 1.98, 1.98, 1.98], "surface Mo": [2.64, 2.65]}, "height_over_the_clean_face's_outermost_heavy_atom_ang": 2.1, "binding_energy_eV": {"r²SCAN": 32.88, "RPBE": 32.81, "PBEsol": 32.78}, "shifts": [{"from": "free WF6's W bonded to 6 F", "eV": {"r²SCAN": -8.36, "RPBE": -7.93, "PBEsol": -7.66}, "initial-state_part_in_r²SCAN_eV": -3.79, "final-state_part_in_r²SCAN_eV": -4.57}], "in_r²SCAN": {"bader_charge_without_and_with_the_hole_e": [2.03, 1.6], "species'_gain_of_bader_electrons_with_the_hole": 1.32, "correction_for_the_hole's_images_already_included_eV": 0.0}}, {"line": "F 1s", "atom": "F2", "which_is": "F, bonded to 3 Mo of the surface", "atoms_like_it_with_itself": 1, "bond_lengths_ang": {"surface Mo": [2.13, 2.27, 2.28]}, "height_over_the_clean_face's_outermost_heavy_atom_ang": 1.5, "binding_energy_eV": {"r²SCAN": 684.66, "RPBE": 684.61, "PBEsol": 684.74}, "shifts": [{"from": "free WF6's F bonded to W", "eV": {"r²SCAN": -4.11, "RPBE": -4.08, "PBEsol": -3.86}, "initial-state_part_in_r²SCAN_eV": -0.88, "final-state_part_in_r²SCAN_eV": -3.23}], "in_r²SCAN": {"bader_charge_without_and_with_the_hole_e": [-0.74, -0.08], "species'_gain_of_bader_electrons_with_the_hole": 0.38, "correction_for_the_hole's_images_already_included_eV": 0.0}}, {"line": "F 1s", "atom": "F3", "which_is": "F in F5W, bonded to W, and to Mo of the surface", "atoms_like_it_with_itself": 4, "bond_lengths_ang": {"W": [1.98], "surface Mo": [2.19]}, "height_over_the_clean_face's_outermost_heavy_atom_ang": 2.3, "binding_energy_eV": {"r²SCAN": 684.67, "RPBE": 684.65, "PBEsol": 684.75}, "shifts": [{"from": "free WF6's F bonded to W", "eV": {"r²SCAN": -4.09, "RPBE": -4.04, "PBEsol": -3.85}, "initial-state_part_in_r²SCAN_eV": -1.11, "final-state_part_in_r²SCAN_eV": -2.98}], "in_r²SCAN": {"bader_charge_without_and_with_the_hole_e": [-0.69, -0.04], "species'_gain_of_bader_electrons_with_the_hole": 0.68, "correction_for_the_hole's_images_already_included_eV": -0.01}}, {"line": "F 1s", "atom": "F4", "which_is": "F in F5W, bonded to W", "atoms_like_it_with_itself": 1, "bond_lengths_ang": {"W": [1.91]}, "height_over_the_clean_face's_outermost_heavy_atom_ang": 4.0, "doubt": "The hole draws much of an electron from the slab, although it lies over 4 Å above the surface. That state may be weak in a spectrum, whose main line would then lie higher.", "binding_energy_eV": {"r²SCAN": 683.13, "RPBE": 683.24, "PBEsol": 683.29}, "shifts": [{"from": "free WF6's F bonded to W", "eV": {"r²SCAN": -5.63, "RPBE": -5.45, "PBEsol": -5.31}, "initial-state_part_in_r²SCAN_eV": -3.17, "final-state_part_in_r²SCAN_eV": -2.46}], "in_r²SCAN": {"bader_charge_without_and_with_the_hole_e": [-0.63, 0.02], "species'_gain_of_bader_electrons_with_the_hole": 0.87, "correction_for_the_hole's_images_already_included_eV": -0.12}}, {"line": "Mo 3d5/2", "atom": "Mo5", "which_is": "surface Mo bonded to 10 Mo, and to F and W of the species", "atoms_like_it_with_itself": 2, "bond_lengths_ang": {"Mo": "2.66 to 3.33", "species F": [2.2], "species W": [2.64]}, "height_over_the_clean_face's_outermost_heavy_atom_ang": 0.0, "binding_energy_eV": {"r²SCAN": 227.84, "RPBE": 227.82, "PBEsol": 227.82}, "shifts": [{"from": "the substrate's own line", "eV": {"r²SCAN": -0.05, "RPBE": -0.08, "PBEsol": -0.08}, "initial-state_part_in_r²SCAN_eV": 0.01, "final-state_part_in_r²SCAN_eV": -0.06}], "in_r²SCAN": {"bader_charge_without_and_with_the_hole_e": [0.19, -0.27], "correction_for_the_hole's_images_already_included_eV": 0.0}}, {"line": "Mo 3d5/2", "atom": "Mo6", "which_is": "surface Mo bonded to 10 Mo, and to F of the species", "atoms_like_it_with_itself": 5, "bond_lengths_ang": {"Mo": "2.65 to 3.13", "species F": [2.28]}, "height_over_the_clean_face's_outermost_heavy_atom_ang": 0.0, "binding_energy_eV": {"r²SCAN": 227.78, "RPBE": 227.76, "PBEsol": 227.77}, "shifts": [{"from": "the substrate's own line", "eV": {"r²SCAN": -0.12, "RPBE": -0.13, "PBEsol": -0.12}, "initial-state_part_in_r²SCAN_eV": 0.08, "final-state_part_in_r²SCAN_eV": -0.2}], "in_r²SCAN": {"bader_charge_without_and_with_the_hole_e": [0.13, -0.28], "range_of_the_like_atoms'_initial-state_shifts_from_this_one_eV": [-0.07, 0.16], "correction_for_the_hole's_images_already_included_eV": 0.0}}], "agreement_of_the_functionals": {"shifts_whose_sign_they_agree_on": 5, "shifts_whose_sign_they_disagree_on": 0, "other_shifts_within_0.1_eV_of_zero_in_one_or_more": 1, "their_mean_span": "0.26 eV, or 7% of the shifts' mean size"}, "clean_face's_top_atoms'_binding_energies_in_r²SCAN_eV": ["Mo bonded to 10 Mo, 0.0 Å deep: 227.71", "Mo bonded to 14 Mo, 2.1 Å deep: 228.03"], "structure": {"about": "In Å, with z along the outward normal. The atoms with lines are numbered, and the rest of the species and the slab's nearest atoms follow.", "cell_ang": [[10.891, 0.0, 0.0], [-3.63, 10.268, 0.0], [0.0, 0.0, 21.0]], "atoms": ["W1 0.00 0.00 0.00", "F2 -3.88 -2.99 -0.64", "F3 1.61 -1.14 0.21", "F4 -0.02 -0.01 1.91", "Mo5 -0.94 -1.35 -2.06", "Mo6 -5.47 -3.82 -2.05", "F 1.14 1.60 0.14", "F -1.61 1.14 0.19", "F -1.19 -1.58 0.11", "Mo -2.65 -3.92 -2.11", "Mo -1.74 1.25 -1.99", "Mo 1.77 -1.24 -1.97", "Mo 0.97 1.38 -2.05", "Mo -3.71 -1.25 -2.09", "Mo -8.12 -3.83 -2.11", "Mo -1.82 -2.60 -4.24", "Mo -4.53 -2.56 -4.21", "Mo -6.35 -5.12 -4.24", "Mo 0.02 -3.89 -2.11", "Mo 0.02 0.00 -4.26", "Mo -4.51 -6.41 -2.14", "Mo -6.42 -1.23 -2.11", "Mo -2.69 0.00 -4.22", "Mo 0.91 -2.55 -4.22", "Mo -7.26 -2.55 -4.22", "Mo -7.25 -6.36 -2.11", "Mo -3.62 -5.13 -4.21", "Mo -7.19 1.30 -2.11"]}, "run_times": ["the ground state of a slab in VASP, in PBEsol and then RPBE and then r²SCAN (71 atoms): 3,982 s on 16 vCPUs (AMD EPYC).", "a core hole of a slab in VASP, in PBEsol and then RPBE and then r²SCAN, 6 runs (71 atoms): 2,320 to 4,982 s each on 16 vCPUs (AMD EPYC, Intel Xeon)."]}